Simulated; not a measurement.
{"formula": "Y3RhSi2", "space_group": "Pnma", "property": "electric field gradients and quadrupole couplings", "method": {"name": "r²SCAN", "program": "dft", "known_error": "In our tests on 74 crystals, none a known magnet or with a U, 83 quadrupole couplings lay typically 10% from the measured ones, but small ones can be far off, and in four salts with nearly degenerate d orbitals Fe's Mössbauer splittings were mostly 1.6 to 3 times too large."}, "notes": ["The gradients are for atoms at rest. Vzz is the tensor's principal value of largest size. A site's number counts its element's sites in the structure's order.", "The gradients are those of the magnetic state, whose order, uneven filling of the orbitals or slight distortion can give a site a gradient or an asymmetry that the structure's symmetry forbids. Where it makes a site's atoms differ, the largest is given."], "caution": "The crystal's structure or ground state is in some doubt; see the notes after the results.", "values": {"sites": {"Y1": {"Vzz_1e21_V_per_m2": -4.11, "asymmetry": 0.61}, "Y2": {"Vzz_1e21_V_per_m2": -6.55, "asymmetry": 0.77}, "Y3": {"Vzz_1e21_V_per_m2": 6.42, "asymmetry": 0.37}, "Rh": {"Vzz_1e21_V_per_m2": 17.8, "asymmetry": 0.03, "Vzz_axis": "at 83° to its shortest bond (to Si)"}, "Si1": {"Vzz_1e21_V_per_m2": 1.56, "asymmetry": 0.31}, "Si2": {"Vzz_1e21_V_per_m2": -0.89, "asymmetry": 0.47}}}, "structure": {"cell": {"a": 11.533, "b": 4.158, "c": 11.314}, "sites": [["Y", "4c", 0.0569, 0.25, 0.1261], ["Y", "4c", 0.2166, 0.25, 0.8016], ["Y", "4c", 0.3808, 0.25, 0.0567], ["Rh", "4c", 0.1298, 0.25, 0.3671], ["Si", "4c", 0.3062, 0.25, 0.496], ["Si", "4c", 0.4816, 0.25, 0.8122]], "relaxed_in": "r²SCAN", "starting_structure": "a calculated one from the Alexandria database"}, "ground_state": {"method": "r²SCAN", "program": "dft", "energy_above_hull_meV_per_atom": 16, "magnetic_order": "ferromagnetic", "kind_of_order_is_decided_in_this_method": false}, "notes_on_the_results": {"notes": ["Among the atoms of Rh, Vzz lies along 2 different directions.", "By Löwdin's projections, Rh's d orbitals hold 8.41 electrons, and dxy + dx²−y² − (dxz + dyz)/2 − dz² is −0.09, with z along the axis of Vzz. These counts move charge from anions to cations, so they compare only between sites with like neighbours, and to about 0.03 electron. A positive imbalance makes Vzz more positive, but uneven p orbitals, which aren't counted, often outweigh it.", "At Y1, Y2, Y3, Si1 and Si2, a coarser mesh of k-points may change the gradient by up to a quarter, or by 0.04 × 10²¹ V/m² where it is small.", "The remaining notes are on the crystal's structure and ground state.", "The magnetic order is undecided, since a rougher run with opposed spins, which are slight within the atomic spheres, ended near or below parallel spins and wasn't followed up. DFT often gives a metal weak moments that the real one lacks, so this one's may not be real."]}, "run_times": {"this_property": ["r²SCAN single point with electric field gradients, 2 runs (24 atoms, spin-polarised): 86 s (162 k-points) and 2.7 min (352 k-points) on 16 vCPUs (AMD EPYC).", "r²SCAN single point (24 atoms, 162 k-points, spin-polarised): 84 s on 16 vCPUs (AMD EPYC).", "Together these used 89 vCPU-minutes."]}}